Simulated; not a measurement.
{"material": "Zn0.67Mg0.33O with Al on 12.5% of the cation sites and compensating vacancies on 6.25% of the cation sites, stress-free", "series": ["Zn0.67Mg0.33O with 2n Al on cation sites and n cation vacancies, in a cell of 48 formula units, stress-free: the number n changes", "Zn0.67Mg0.33O with 6 X on cation sites and 3 cation vacancies, in a cell of 48 formula units, stress-free: the element X changes"], "method": "Plane-wave PAW DFT in our DFT code, with static nuclei, in a neutral periodic cell of 48 formula units, Zn23Mg16Al6O48. Structures were searched with the learned potential PET-MAD, which also proposed the steps, and relaxed on r²SCAN+rVV10's forces at the k-point (¼, ¼, ¼). Values in r²SCAN, PBEsol and LDA are each relaxed again in that functional, on its own lattice, and HSE06's are single points on the r²SCAN+rVV10 structures. Energies, gaps and charges are taken on four k-points that include Γ, after a search for lower electronic states, which also tries spin in the main method, and in the others if the gap is narrow. A gap is between the last filled and the first empty level there, a defect's included. The smooth cutoff is centred at 570 eV, or 510 eV in HSE06. The cell's size and c/a are free, and it keeps its hexagonal shape. The cations are in one fixed quasi-random arrangement. Coordinations are Hoppe's effective ones, with their weighted bond lengths. The dopants' and vacancies' sites aren't searched again in the reversed state, so it can differ in energy. Uniform reversal is a climbing elastic band on which the columns of atoms along c are held in step. The atoms are otherwise free. A barrier is its top over the starting state. That top wasn't tested for a second unstable direction, so a lower way may lie beside it. The polarisation is half the charge that a reversal moves along c, by Berry phases. Those phases, and the images' and the reversed state's energies, are at (¼, ¼, ¼). The steepest slope is the field along c at which the band's own path would run downhill throughout. Nothing is relaxed in a field, so it only estimates the intrinsic coercive field. Real films switch by nuclei and moving walls, at lower fields. The free path holds no atoms, and its barrier depends on the cell's size. It was searched with PET-MAD, on which its way between the saddles rests. The other methods have only the saddle that is highest in the main one.", "known_errors": ["The checks against measurements give mean differences, for r²SCAN+rVV10 unless another method is named. Our marks were set beforehand. A value's is in brackets, and changes between compositions or stresses have to be within 50% of their size, with 80% going the right way.", "The polarisation, against the remanent one of AlScN, AlBN, AlYN, AlGdN, GaScN and ZnMgO films: 7% off on 15 values (mark 10%); the changes are 37% off; 6 of 6 go the right way. This met our marks.", "The steepest slope of a uniform reversal's energy against its polarisation, in stress-free cells, against alloy films' coercive fields: 4.0 times as large on 9 values (mark 50%). This missed our marks. In clamped AlScN it's 6 times. Films switch by nuclei and moving walls.", "That slope's relative changes, against those of coercive fields: the changes are 39% off; 12 of 14 go the right way. This met our marks.", "Barriers have no measured values. Other dopants weren't checked, nor the effects of vacancies.", "VASP's r²SCAN+rVV10 differs by 1% on 6 barriers (of 228 meV per formula unit on average).", "In undoped crystals, on 24 barriers (of 409 meV per formula unit on average), the differences from the RPA are 3% for r²SCAN+rVV10, 4% for r²SCAN, 8% for PBEsol, 4% for LDA and 2% for HSE06.", "The free path is searched twice, the second time harder, and the lower sound one is kept. ", "Our DFT code warns that the Berry phases' mesh is coarse, but 2×2×4 k-points changed 7 polarisations by 0.2% at most.", "Another quasi-random arrangement of the dopants changed 12 uniform barriers by 4% on average, and 19 meV per formula unit at most."], "starting_state": {"r²SCAN+rVV10": {"a_A": 3.223, "c_A": 5.082, "c_over_a": 1.577, "mean_u": 0.3899, "least_and_most_buckling_of_a_column_A": [0.21, 0.69], "volume_per_cation_site_A3": 22.86, "by_element": {"Zn": {"coordination": 3.9, "bond_A": 1.967, "bader_charge_e": 1.28}, "Mg": {"coordination": 4.0, "bond_A": 1.96, "bader_charge_e": 1.74}, "Al": {"coordination": 3.9, "bond_A": 1.78, "bader_charge_e": 2.57}, "O": {"coordination": 3.6, "bond_A": 1.925, "bader_charge_e": -1.51}}}, "gap_eV": {"r²SCAN+rVV10": 1.95, "HSE06": 3.17}}, "uniform_reversal": {"by the layered hexagonal structure": {"motion": "Each buckled layer flattens, and buckles the other way.", "barrier_meV_per_formula_unit": {"r²SCAN+rVV10": 23.7, "r²SCAN": 30.6, "PBEsol": 26.4, "HSE06": 37.1}, "polarisation_uC_per_cm2": {"r²SCAN+rVV10": 80.2, "r²SCAN": 80.3, "PBEsol": 80.4, "LDA": 82.1}, "steepest_slope_as_a_field_there_and_back_MV_per_cm": {"r²SCAN+rVV10": [9.1, 8.4], "r²SCAN": [11.1, 10.2], "PBEsol": [9.7, 9.0], "LDA": [8.6, 7.9]}, "reversed_state's_energy_meV_per_formula_unit": {"r²SCAN+rVV10": -1.6, "r²SCAN": -1.7, "PBEsol": -1.6, "LDA": -1.8}, "r²SCAN+rVV10": {"anions'_mean_travel_against_the_cations_A": 1.13, "effective_charge_of_an_anion_over_that_travel_e": -2.02, "images": {"charge_switched_uC_per_cm2": [0.0, 5.4, 12.4, 20.8, 29.7, 53.9, 78.4, 100.1, 117.6, 132.7, 145.1, 154.0, 160.4], "energy_meV_per_formula_unit": [0.0, 3.8, 12.9, 21.1, 23.7, 13.6, -1.3, 5.5, 14.6, 19.5, 13.6, 3.2, -1.6], "largest_force_left_eV_per_A": 0.04}}, "top": {"r²SCAN+rVV10": {"a_A": 3.315, "c_A": 4.642, "c_over_a": 1.4, "mean_u": 0.4341, "least_and_most_buckling_of_a_column_A": [0.11, 0.38], "volume_per_cation_site_A3": 22.09, "by_element": {"Zn": {"coordination": 4.0, "bond_A": 1.979, "bader_charge_e": 1.29}, "Mg": {"coordination": 4.1, "bond_A": 1.976, "bader_charge_e": 1.74}, "Al": {"coordination": 4.0, "bond_A": 1.804, "bader_charge_e": 2.57}, "O": {"coordination": 3.7, "bond_A": 1.942, "bader_charge_e": -1.52}}}, "gap_eV": {"r²SCAN+rVV10": 2.14, "HSE06": 3.35}}}}, "lowest_free_path_found": {"search": "PET-MAD relaxed 10 paths, towards 1 reversed state. The one that was kept, by its r²SCAN+rVV10 top, began as the route by the layered hexagonal structure, taken as a moving front. It has 3 high summits in PET-MAD, of which r²SCAN+rVV10 refined 1.", "barrier_meV_per_formula_unit": {"r²SCAN+rVV10": 17.9, "r²SCAN": 24.4, "LDA": 16.3, "HSE06": 30.4}, "PET-MAD": {"deepest_well_on_the_way_under_both_polar_states_meV_per_formula_unit": 4}, "r²SCAN+rVV10": {"barrier_eV_per_cell": 0.86, "barrier_over_the_lowest_uniform_one": 0.76, "columns_at_the_top": {"under a fifth of the way": 7, "on their way": 17, "over four fifths of the way": 0}}, "top": {"r²SCAN+rVV10": {"a_A": 3.312, "c_A": 4.66, "c_over_a": 1.407, "mean_u": 0.4362, "least_and_most_buckling_of_a_column_A": [0.03, 0.46], "volume_per_cation_site_A3": 22.14, "by_element": {"Zn": {"coordination": 4.0, "bond_A": 1.982, "bader_charge_e": 1.29}, "Mg": {"coordination": 4.1, "bond_A": 1.976, "bader_charge_e": 1.74}, "Al": {"coordination": 4.0, "bond_A": 1.798, "bader_charge_e": 2.57}, "O": {"coordination": 3.7, "bond_A": 1.942, "bader_charge_e": -1.52}}}, "gap_eV": {"r²SCAN+rVV10": 2.21, "HSE06": 3.45}}}, "changes": {"from": "ZnO with Mg on 33.3% of the cation sites, stress-free", "the barrier to uniform reversal by the layered hexagonal structure, in meV per formula unit": {"r²SCAN+rVV10": -27.5, "r²SCAN": -29.2, "PBEsol": -32.9, "HSE06": -32.9, "methods_agree_on_the_sign": "yes"}, "the barrier on the lowest free path found, in meV per formula unit": {"r²SCAN+rVV10": -33.2, "r²SCAN": -35.4, "PBEsol": -38.1, "LDA": -40.0, "HSE06": -39.6, "methods_agree_on_the_sign": "yes", "note": "The two paths differ in kind, as only one has its rows in step at its top."}, "the polarisation that reverses by the layered hexagonal structure, in μC/cm²": {"r²SCAN+rVV10": -2.3, "r²SCAN": -1.9, "PBEsol": -2.2, "LDA": -2.8, "methods_agree_on_the_sign": "yes"}}, "r²SCAN+rVV10_structure_at_the_top_by_the_layered_hexagonal_structure": {"cell_A": [[9.946, 0.0, 0.0], [0.0, 11.485, 0.0], [0.0, 0.0, 9.283]], "fractional_positions": {"Zn": "0.9967 0.0057 0.9679; 0.1645 0.2448 0.9782; 0.9991 0.1671 0.2363; 0.0019 0.0026 0.5031; 0.1583 0.9172 0.2332; 0.9994 0.6552 0.7241; 0.1681 0.9136 0.7417; 0.3316 0.1731 0.2418; 0.5115 0.4190 0.2557; 0.5062 0.2504 0.4955; 0.3374 0.4955 0.0045; 0.5053 0.7468 0.9684; 0.5054 0.9125 0.2365; 0.5042 0.7480 0.5059; 0.4965 0.9151 0.7389; 0.8369 0.2540 0.9844; 0.6753 0.1698 0.2353; 0.6678 0.9984 0.4908; 0.8432 0.2456 0.5066; 0.6716 0.1702 0.7463; 0.8351 0.9106 0.2291; 0.6696 0.5214 0.5190; 0.8336 0.9165 0.7402", "Mg": "0.1570 0.4187 0.2515; 0.9975 0.4963 0.9766; 0.1589 0.7478 0.9843; 0.1624 0.7510 0.4873; 0.3330 0.0007 0.9988; 0.5001 0.2543 0.9889; 0.3319 0.9987 0.4774; 0.3318 0.1641 0.7384; 0.4977 0.4197 0.7276; 0.3342 0.6702 0.2322; 0.3281 0.5010 0.4788; 0.3307 0.6624 0.7458; 0.6677 0.0007 0.9852; 0.8367 0.4245 0.2803; 0.8286 0.7422 0.9573; 0.6684 0.6645 0.2204", "Al": "0.1656 0.2518 0.5032; 0.1652 0.4159 0.7331; 0.9930 0.6666 0.2415; 0.8338 0.4164 0.7204; 0.6680 0.4993 0.9702; 0.8310 0.7517 0.5008", "O": "0.9950 0.0009 0.1972; 0.1671 0.2558 0.2064; 0.0178 0.1726 0.4528; 0.1714 0.4007 0.4649; 0.0014 0.9909 0.7091; 0.1799 0.2667 0.6967; 0.9985 0.1706 0.9651; 0.1726 0.4162 0.9379; 0.9967 0.5137 0.2000; 0.1496 0.7381 0.2043; 0.9823 0.6866 0.4372; 0.1637 0.9160 0.4467; 0.0017 0.4820 0.7294; 0.1648 0.7428 0.7013; 0.9981 0.6616 0.9497; 0.1688 0.9147 0.9616; 0.3332 0.0026 0.2153; 0.5006 0.2540 0.2060; 0.3206 0.1743 0.4653; 0.5059 0.4251 0.4732; 0.3308 0.9997 0.6936; 0.4987 0.2503 0.7111; 0.3358 0.1663 0.9507; 0.5096 0.4243 0.9453; 0.3329 0.4968 0.2206; 0.5008 0.7487 0.1926; 0.3325 0.6691 0.4478; 0.5021 0.9146 0.4527; 0.3160 0.4958 0.6968; 0.4905 0.7492 0.7134; 0.3276 0.6616 0.9618; 0.4984 0.9181 0.9567; 0.6705 0.0006 0.2001; 0.8379 0.2640 0.2095; 0.6719 0.1658 0.4529; 0.8244 0.4193 0.4909; 0.6658 0.0023 0.7087; 0.8273 0.2641 0.7140; 0.6665 0.1696 0.9629; 0.8229 0.4236 0.9315; 0.6742 0.4920 0.1807; 0.8456 0.7406 0.1879; 0.6828 0.6775 0.4362; 0.8314 0.9032 0.4507; 0.6763 0.4920 0.7289; 0.8399 0.7475 0.6912; 0.6667 0.6514 0.9738; 0.8301 0.9108 0.9533"}}, "run_times": ["one route's r²SCAN+rVV10 relaxations and elastic bands in our DFT code, with starts and steps from PET-MAD (93 atoms): 774 s on 4 vCPUs (AMD EPYC).", "a search for paths with PET-MAD, and its r²SCAN+rVV10 saddles in our DFT code (93 atoms): 2,152 s on 8 vCPUs (AMD EPYC).", "a search for paths with PET-MAD, and its r²SCAN+rVV10 saddles in our DFT code (93 atoms): 3,412 s on 16 vCPUs (AMD EPYC).", "r²SCAN+rVV10 single points in our DFT code, with a search for lower electronic states and Bader charges (93 atoms): 190 s on 16 vCPUs (AMD EPYC).", "the phases, bands and saddle relaxed again in r²SCAN, in our DFT code, with steps from PET-MAD (93 atoms): 610 s on 8 vCPUs (AMD EPYC 9755).", "r²SCAN single points in our DFT code, with a search for lower electronic states (93 atoms): 139 s on 8 vCPUs (AMD EPYC 9755).", "the phases, bands and saddle relaxed again in PBEsol, in our DFT code, with steps from PET-MAD (93 atoms): 432 s on 8 vCPUs (AMD EPYC 9755).", "PBEsol single points in our DFT code, with a search for lower electronic states (93 atoms): 130 s on 8 vCPUs (AMD EPYC 9755).", "the phases, bands and saddle relaxed again in LDA, in our DFT code, with steps from PET-MAD (93 atoms): 369 s on 8 vCPUs (AMD EPYC 9755).", "LDA single points in our DFT code, with a search for lower electronic states (93 atoms): 86 s on 8 vCPUs (AMD EPYC 9755).", "HSE06 single points in our DFT code, with a search for lower electronic states (93 atoms): 38 s on one H100.", "r²SCAN+rVV10 single points in our DFT code, with a search for lower electronic states and Berry phases (93 atoms): 131 s on 8 vCPUs (AMD EPYC).", "r²SCAN single points in our DFT code, with a search for lower electronic states and Berry phases (93 atoms): 204 s on 8 vCPUs (AMD EPYC 9755).", "PBEsol single points in our DFT code, with a search for lower electronic states and Berry phases (93 atoms): 165 s on 8 vCPUs (AMD EPYC 9755).", "LDA single points in our DFT code, with a search for lower electronic states and Berry phases (93 atoms): 169 s on 8 vCPUs (AMD EPYC 9755)."]}